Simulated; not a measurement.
{"formula": "Bi3InO6", "space_group": "R-3", "property": "point defect", "of": {"defect": "Fe on In's site", "site": ["In", "3a", 0, 0, 0]}, "method": {"name": "r²SCAN supercell at one k-point, searched from several starting structures in PBEsol, relaxed in VASP, given its energies by single points in our DFT code, corrected for its size, and set against HSE06's band edges", "program": "VASP 6.6.1 for the supercells' structures, with our DFT code for their energies, our DFT code for the band edges and the permittivity, and pydefect 0.10.1 for the correction", "known_error": "Twenty-nine levels of Ti to Cu, nearly all in tetrahedral semiconductors, were 0.2 eV from measured ones on average, but both in gaps of over 3.5 eV were 0.8 too high; formation energies were 0.5 eV off for Schottky and Frenkel pairs, nearly all in halides, and a like calculation of neutral oxygen vacancies was 0.8 eV off. All those tests but the oxygen vacancies' had VASP's energies for the supercells, and not our DFT code's. The cells weren't relaxed again in our DFT code, which would usually change the energies only slightly. A capture's relaxation and emission peak are more sensitive to that."}, "notes": ["The remaining notes are on the crystal's structure and ground state.", "With spin–orbit coupling a gap in r²SCAN is usually too narrow, so it needn't be nearer the real one than the gap without."], "caution": "Some of these results are doubtful; see the notes after them.", "values": {"host_band_gap_eV": 3.38, "stable_charges": [2, 1, 0, -1], "further_charges_may_be_stable": true, "transition_levels": [{"charges": "+2/+1", "above_valence_band_eV": 0.92, "below_conduction_band_eV": 2.47}, {"charges": "+1/0", "above_valence_band_eV": 1.07, "below_conduction_band_eV": 2.31}, {"charges": "0/-1", "above_valence_band_eV": 2.52, "below_conduction_band_eV": 0.86}], "formation_energy_with_fermi_level_at_valence_band_top_eV": {"+3": -1.04, "+2": -2.02, "+1": -1.1, "0": -0.03, "-1": 2.5, "-2": 6.08}, "formation_energy_with_fermi_level_in_mid_gap_eV": -0.03, "growth_for_these_energies": {"favours_the_defect": "most", "chemical_potentials_from_elements_at_0_K_eV": {"Fe": -1.01, "In": -1.42}, "in_equilibrium_with": ["the phases into which the crystal would decompose, in its place", "solid In₂O₃ from the Materials Project", "solid Fe₂O₃ from the Materials Project"]}, "unpaired_electrons": {"+2": 3, "+1": 4, "0": 5, "-1": 4}, "capture_of_a_carrier": {"charge_before": 1, "captures": "electron", "zero_phonon_line_eV": 2.31, "relaxation_energy_eV": null, "mean_phonon_energy_meV": null, "huang_rhys_factor": null, "classical_barrier_to_nonradiative_capture_eV": null, "emission_peak_if_radiative_eV": null, "emission_width_at_300_K_eV": null}}, "structure": {"cell": {"a": 10.327, "c": 10.749}, "sites": [["Bi", "18f", 0.05, 0.2571, 0.2031], ["In", "3a", 0, 0, 0], ["In", "3b", 0, 0, 0.5], ["O", "18f", 0.0202, 0.1725, 0.8715], ["O", "18f", 0.0562, 0.2017, 0.3936]], "relaxed_in": "r²SCAN", "starting_structure": "a calculated one from the Alexandria database"}, "ground_state": {"method": "r²SCAN", "program": "our DFT code", "energy_above_hull_meV_per_atom": 59, "magnetic_order": "none"}, "notes_on_the_results": {"notes": ["Charges from +3 to −3 were calculated, in a supercell of 60 atoms whose images lie 10.3 Å apart. There, at one mean-value k-point, away from Γ, VASP relaxed 38 defect structures with PBEsol, and then, with r²SCAN, the best at each charge that the defect held. A relaxation stops, often at its first step in the second functional, once it is predicted to gain under 4 meV more in the first or 8 meV in the second, and that gain is counted. One that runs out of steps may have up to 50 meV left. The size correction (after Kumagai and Oba) uses a static permittivity of 15 to 28 by axis. Of two sites it is on the one that is lowest at a charge of −1, by 1.33 eV in PBEsol. Its other charges were started only there, and on another site its levels may differ.", "Aligned by the mean electrostatic potential, HSE06's valence-band top lies 0.45 eV below r²SCAN's, and its conduction-band bottom 0.21 eV above r²SCAN's, whose gap is 2.72 eV with the supercell's settings. These values leave out spin–orbit coupling, which narrows the ground state's gap by 0.23 eV. Unless it is said below, a deep level stays put while those edges move, so its depth changes by that edge's shift.", "The formation energies and levels are from single points in our DFT code with r²SCAN, at the same k-point, on the structures that VASP relaxed: the perfect cell's and the defect's at charges of +3, +2, +1, 0, −1, −2 and −3. The elements' energies are our DFT code's too, as the chemical potentials are. The structures, the spins, the orbitals that decide which states count and the relaxation that follows a capture are VASP's. So are r²SCAN's own gap and band edges above, and the energy by which the perfect crystal traps a carrier, which therefore compares only roughly with the energies here.", "At a charge of −1, with four unpaired electrons and 92% of the atoms' spin on one Fe, it has 6 O at 2.11 to 2.21 Å, where In had 6 O at 2.18 Å. At a charge of 0, with five unpaired electrons and 84% of the atoms' spin on one Fe, it has 6 O at 2.05 Å, where In had 6 O at 2.18 Å. At a charge of +1, with four unpaired electrons and 86% of the atoms' spin on one Fe, it has 6 O at 1.86 to 2.19 Å, where In had 6 O at 2.18 Å. At a charge of +2, with three unpaired electrons and 85% of the atoms' spin on one Fe, it has 6 O at 1.88 Å, where In had 6 O at 2.18 Å.", "These energies put the crystal 59 meV per atom above its competing phases of other formulas, so it is taken as level with them, which narrows the chemical potentials' range or fixes them.", "At a charge of +1 the defect can capture an electron from the conduction-band bottom, which frees 2.31 eV. The energy that the atoms then give to phonons is too sensitive to the small forces that were left on the initial structure, so it isn't given, and nor is what follows from it. Any error in HSE06's gap passes into these energies. Transitions within Fe's own d or f shells weren't calculated. The electron is taken from its band's edge, though by this method it first traps itself in this crystal, by 0.18 eV, which would lower the zero-phonon line by as much.", "Where Fe has a partly filled d or f shell, its levels are less sure, since r²SCAN misplaces such a shell. At a charge of +3 a state with four unpaired electrons lay lowest in PBEsol, but had some of its charge in a band. So the one that was kept, with no unpaired electrons, may be an excited state, and that charge more stable than it seems. At a charge of −3 a state with four unpaired electrons lay lowest in PBEsol, but had some of its charge in a band. So the one that was kept, with no unpaired electrons, may be an excited state, and that charge more stable than it seems.", "With the Fermi level at the valence-band top, the formation energy is 10.31 eV at a charge of −3. By these runs that charge is never stable, and in a larger cell the defect may not keep it.", "O₂ is taken as no richer than at 1000 K and 1 bar, and all else is at 0 K. With the Fermi level less than 1.10 eV above the valence-band top, or less than 0.89 eV below the conduction-band bottom, its energy is below zero, so it would form until it had pushed the Fermi level back. No growth is in equilibrium with so unstable a crystal. Its own atoms' chemical potentials are on average 0.06 eV higher than those that are used, and one element's may be many times that, which would shift the formation energies, but not the levels. When neutral it costs about nothing, so it mixes freely with the host.", "The charge +1 is stable by only 0.08 eV, which is within this method's error, so it may not be stable at all. Only the nearest neighbours are listed, so longer bonds may be left out. In such a compound of Bi, HSE06's gap may be too wide as well as too narrow, and the levels' depths err with it. The edges' error also passes into the formation energies of charged states, and of those with a shallow or localised carrier.", "The remaining notes are on the crystal's structure and ground state.", "Without spin–orbit coupling, a wide gap in r²SCAN of an oxide of Bi is typically within about 10% of the measured edge of absorption."]}, "run_times": {"this_property": ["Our DFT code, r²SCAN single point, 9 runs: from 14 s (20 atoms, 54 k-points) to 1.8 min (60 atoms, 1 k-point, spin-polarised, charged cell) on 4 vCPUs (Intel Xeon), summing to 11 min.", "Our DFT code, HSE06 single point with band energies (20 atoms, 54 k-points, bands at 3 k-points): 2.9 min on 16 vCPUs (AMD EPYC).", "Our DFT code, r²SCAN single point with band energies (20 atoms, 81 k-points, bands at 4 k-points): 11 s on 4 vCPUs (Intel Xeon 6975P-C).", "Our DFT code, r²SCAN DFPT Γ-point phonons, permittivity and Born charges with their ground state (20 atoms, 54 k-points, further k-points of its own for the field's response): 74 s on 16 vCPUs (AMD EPYC).", "pydefect, finite-size charge corrections, 43 runs: 2 to 4 s each on 4 vCPUs, summing to 1.8 min.", "Its runs, timed or not, include those on the perfect crystal, and any on an element, but not those behind its hull of competing phases."]}}